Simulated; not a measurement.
{"material": "amorphous Sc₀.₆Ca₀.₄O₁.₃ on 4H-SiC", "family": "amorphous insulators on GaN and silicon carbide", "design": {"channel": "4H-SiC", "host": "Sc", "guest": "Ca", "share": 0.4, "nitrogen": 0}, "what": "one periodic stack of amorphous Sc₀.₆Ca₀.₄O₁.₃ and 4H-SiC(0001), with two interfaces", "formula": "Ca17Sc26C120H24O68Si120", "method": "Quenched from the melt with the learned potential PET-MAD, and partly relaxed in r²SCAN with the channel's inner planes held. The barriers use this stack's line-up, HSE06 edges for the channel, and dielectric-dependent PBE0 edges for the vibrating glass. The channel is two mirrored halves, whose backs are capped with hydrogen and face each other across a gap.", "check_against_measurements": {"summary": "Barriers for holes were compared with 18 photoemission values from three groups, mostly of simple oxides on GaN. A change of insulator within one group's values was 0.63 eV off, against 1.03 eV for predicting no change, but among the metal oxides alone it was hardly better than predicting no change. Barriers for electrons failed the same check (1.6 eV off, no better than no change), and oxynitrides, the interface's own dipole and the other properties are unchecked.", "properties": {"barrier for holes": {"bar": "missed, with an error in a change of 0.63 eV, where 0.5 was allowed and predicting no change gives 1.03", "least_change_taken_as_resolved": "0.65 eV"}}, "failed": {"barrier for electrons": "an error in a change of 1.63 eV, against a bar of 0.50 and 1.60 for predicting no change"}}, "caveats": ["The hybrid's gaps of these glasses can miss those of real films by about 2 eV either way. Silica's is 9.9 eV against a measured 8.9 (Afanas'ev and Stesmans, 2000), and MgO's barriers on GaN are 2.3 eV for holes and 0.1 for electrons, against a measured 1.2 and 2.8 (Supardan and colleagues, 2019)."], "caution": "Some of these results are doubtful; see the notes after them.", "quench_ps": 13.8, "barriers_ev": {"electrons": 0.465, "holes": 2.051}, "r2scan_gap_at_one_k_point_ev": 1.527, "largest_force_left_ev_angstrom": 0.261, "structure_from_learned_potential": {"lattice_angstrom": [[9.228, 5.328, 0.0], [-9.228, 5.328, 0.0], [0.0, 0.0, 51.589]], "sites_fractional": [["Si", 0.0001, 0.5019, 0.5329], ["Si", 0.1643, 0.8374, 0.5318], ["Si", 0.9984, 0.0029, 0.5314], ["Si", 0.1667, 0.3392, 0.5308], ["Si", 0.3345, 0.6751, 0.5318], ["Si", 0.3301, 0.1716, 0.5318], ["Si", 0.5013, 0.5064, 0.5312], ["Si", 0.667, 0.8377, 0.5311], ["Si", 0.4971, 0.0041, 0.53], ["Si", 0.6665, 0.3378, 0.5327], ["Si", 0.8346, 0.6685, 0.5323], ["Si", 0.8392, 0.1717, 0.5316], ["C", 0.1657, 0.6705, 0.52], ["C", 0.3295, 0.004, 0.519], ["C", 0.1647, 0.1704, 0.519], ["C", 0.3347, 0.5065, 0.5194], ["C", 0.5005, 0.8378, 0.5186], ["C", 0.4994, 0.337, 0.5198], ["C", 0.6687, 0.6702, 0.5194], ["C", 0.8335, 0.0033, 0.519], ["C", 0.669, 0.1712, 0.52], ["C", 0.8337, 0.502, 0.5198], ["C", 0.9986, 0.8355, 0.5195], ["C", 0.0011, 0.3384, 0.5189], ["Si", 0.1662, 0.6672, 0.4829], ["Si", 0.332, 0.0005, 0.4825], ["Si", 0.1662, 0.1671, 0.4825], ["Si", 0.3336, 0.5013, 0.4826], ["Si", 0.5, 0.8338, 0.4823], ["Si", 0.5, 0.3339, 0.4828], ["Si", 0.6672, 0.667, 0.4826], ["Si", 0.8333, 0.0006, 0.4825], ["Si", 0.6675, 0.1679, 0.4829], ["Si", 0.8334, 0.5002, 0.483], ["Si", 0.9996, 0.8334, 0.4827], ["Si", 1.0, 0.3343, 0.4825], ["C", 0.1667, 0.5, 0.4703], ["C", 0.3333, 0.8333, 0.4703], ["C", 0.1667, 1.0, 0.4703], ["C", 0.3333, 0.3333, 0.4703], ["C", 0.5, 0.6667, 0.4703], ["C", 0.5, 0.1667, 0.4703], ["C", 0.6667, 0.5, 0.4703], ["C", 0.8333, 0.8333, 0.4703], ["C", 0.6667, 1.0, 0.4703], ["C", 0.8333, 0.3333, 0.4703], ["C", 0.0, 0.6667, 0.4703], ["C", 0.0, 0.1667, 0.4703], ["Si", 0.1667, 0.5, 0.4336], ["Si", 0.3333, 0.8333, 0.4336], ["Si", 0.1667, 1.0, 0.4336], ["Si", 0.3333, 0.3333, 0.4336], ["Si", 0.5, 0.6667, 0.4336], ["Si", 0.5, 0.1667, 0.4336], ["Si", 0.6667, 0.5, 0.4336], ["Si", 0.8333, 0.8333, 0.4336], ["Si", 0.6667, 1.0, 0.4336], ["Si", 0.8333, 0.3333, 0.4336], ["Si", 0.0, 0.6667, 0.4336], ["Si", 0.0, 0.1667, 0.4336], ["C", 0.1667, 0.6667, 0.4214], ["C", 0.3333, 0.0, 0.4214], ["C", 0.1667, 0.1667, 0.4214], ["C", 0.3333, 0.5, 0.4214], ["C", 0.5, 0.8333, 0.4214], ["C", 0.5, 0.3333, 0.4214], ["C", 0.6667, 0.6667, 0.4214], ["C", 0.8333, 0.0, 0.4214], ["C", 0.6667, 0.1667, 0.4214], ["C", 0.8333, 0.5, 0.4214], ["C", 0.0, 0.8333, 0.4214], ["C", 0.0, 0.3333, 0.4214], ["Si", 0.1667, 0.6667, 0.3848], ["Si", 0.3333, 0.0, 0.3848], ["Si", 0.1667, 0.1667, 0.3848], ["Si", 0.3333, 0.5, 0.3848], ["Si", 0.5, 0.8333, 0.3848], ["Si", 0.5, 0.3333, 0.3848], ["Si", 0.6667, 0.6667, 0.3848], ["Si", 0.8333, 0.0, 0.3848], ["Si", 0.6667, 0.1667, 0.3848], ["Si", 0.8333, 0.5, 0.3848], ["Si", 0.0, 0.8333, 0.3848], ["Si", 0.0, 0.3333, 0.3848], ["C", 1.0, 0.5, 0.3727], ["C", 0.1667, 0.8333, 0.3727], ["C", 0.0, 0.0, 0.3727], ["C", 0.1667, 0.3333, 0.3727], ["C", 0.3333, 0.6667, 0.3727], ["C", 0.3333, 0.1667, 0.3727], ["C", 0.5, 0.5, 0.3727], ["C", 0.6667, 0.8333, 0.3727], ["C", 0.5, 1.0, 0.3727], ["C", 0.6667, 0.3333, 0.3727], ["C", 0.8333, 0.6667, 0.3727], ["C", 0.8333, 0.1667, 0.3727], ["Si", 1.0, 0.5, 0.336], ["Si", 0.1667, 0.8333, 0.336], ["Si", 0.0, 0.0, 0.336], ["Si", 0.1667, 0.3333, 0.336], ["Si", 0.3333, 0.6667, 0.336], ["Si", 0.3333, 0.1667, 0.336], ["Si", 0.5, 0.5, 0.336], ["Si", 0.6667, 0.8333, 0.336], ["Si", 0.5, 1.0, 0.336], ["Si", 0.6667, 0.3333, 0.336], ["Si", 0.8333, 0.6667, 0.336], ["Si", 0.8333, 0.1667, 0.336], ["C", 0.1667, 0.6667, 0.3238], ["C", 0.3333, 0.0, 0.3238], ["C", 0.1667, 0.1667, 0.3238], ["C", 0.3333, 0.5, 0.3238], ["C", 0.5, 0.8333, 0.3238], ["C", 0.5, 0.3333, 0.3238], ["C", 0.6667, 0.6667, 0.3238], ["C", 0.8333, 0.0, 0.3238], ["C", 0.6667, 0.1667, 0.3238], ["C", 0.8333, 0.5, 0.3238], ["C", 0.0, 0.8333, 0.3238], ["C", 0.0, 0.3333, 0.3238], ["H", 0.1667, 0.6667, 0.303], ["H", 0.3333, 0.0, 0.303], ["H", 0.1667, 0.1667, 0.303], ["H", 0.3333, 0.5, 0.303], ["H", 0.5, 0.8333, 0.303], ["H", 0.5, 0.3333, 0.303], ["H", 0.6667, 0.6667, 0.303], ["H", 0.8333, 0.0, 0.303], ["H", 0.6667, 0.1667, 0.303], ["H", 0.8333, 0.5, 0.303], ["H", 0.0, 0.8333, 0.303], ["H", 0.0, 0.3333, 0.303], ["Si", 0.0003, 0.4993, 0.9985], ["Si", 0.1679, 0.8352, 0.001], ["Si", 0.0018, 0.0022, 0.9997], ["Si", 0.1667, 0.3339, 0.9992], ["Si", 0.3343, 0.6665, 0.0068], ["Si", 0.3336, 0.1671, 0.998], ["Si", 0.5047, 0.501, 0.9989], ["Si", 0.6701, 0.8337, 0.9992], ["Si", 0.5004, 0.0023, 0.9995], ["Si", 0.6685, 0.3334, 0.999], ["Si", 0.8351, 0.6683, 0.0002], ["Si", 0.8344, 0.1656, 0.0003], ["C", 0.166, 0.6651, 0.0124], ["C", 0.3349, 0.0017, 0.012], ["C", 0.169, 0.1691, 0.0117], ["C", 0.3364, 0.5, 0.0118], ["C", 0.5018, 0.8349, 0.0116], ["C", 0.5015, 0.3334, 0.0113], ["C", 0.6676, 0.6672, 0.012], ["C", 0.8335, 0.9997, 0.0126], ["C", 0.6672, 0.167, 0.0119], ["C", 0.8351, 0.4999, 0.0117], ["C", 0.0011, 0.8345, 0.0125], ["C", 0.0007, 0.3346, 0.0117], ["Si", 0.1656, 0.666, 0.0495], ["Si", 0.3338, 0.0014, 0.0486], ["Si", 0.167, 0.1669, 0.0483], ["Si", 0.334, 0.4991, 0.0493], ["Si", 0.5011, 0.8345, 0.0493], ["Si", 0.5005, 0.3332, 0.0482], ["Si", 0.6672, 0.6668, 0.0486], ["Si", 0.8337, 0.9999, 0.0487], ["Si", 0.6666, 0.1672, 0.0486], ["Si", 0.8332, 0.4994, 0.0485], ["Si", 0.9999, 0.834, 0.0488], ["Si", 0.9996, 0.3332, 0.0485], ["C", 0.1667, 0.5, 0.0609], ["C", 0.3333, 0.8333, 0.0609], ["C", 0.1667, 1.0, 0.0609], ["C", 0.3333, 0.3333, 0.0609], ["C", 0.5, 0.6667, 0.0609], ["C", 0.5, 0.1667, 0.0609], ["C", 0.6667, 0.5, 0.0609], ["C", 0.8333, 0.8333, 0.0609], ["C", 0.6667, 1.0, 0.0609], ["C", 0.8333, 0.3333, 0.0609], ["C", 0.0, 0.6667, 0.0609], ["C", 0.0, 0.1667, 0.0609], ["Si", 0.1667, 0.5, 0.0976], ["Si", 0.3333, 0.8333, 0.0976], ["Si", 0.1667, 1.0, 0.0976], ["Si", 0.3333, 0.3333, 0.0976], ["Si", 0.5, 0.6667, 0.0976], ["Si", 0.5, 0.1667, 0.0976], ["Si", 0.6667, 0.5, 0.0976], ["Si", 0.8333, 0.8333, 0.0976], ["Si", 0.6667, 1.0, 0.0976], ["Si", 0.8333, 0.3333, 0.0976], ["Si", 0.0, 0.6667, 0.0976], ["Si", 0.0, 0.1667, 0.0976], ["C", 0.1667, 0.6667, 0.1098], ["C", 0.3333, 0.0, 0.1098], ["C", 0.1667, 0.1667, 0.1098], ["C", 0.3333, 0.5, 0.1098], ["C", 0.5, 0.8333, 0.1098], ["C", 0.5, 0.3333, 0.1098], ["C", 0.6667, 0.6667, 0.1098], ["C", 0.8333, 0.0, 0.1098], ["C", 0.6667, 0.1667, 0.1098], ["C", 0.8333, 0.5, 0.1098], ["C", 0.0, 0.8333, 0.1098], ["C", 0.0, 0.3333, 0.1098], ["Si", 0.1667, 0.6667, 0.1464], ["Si", 0.3333, 0.0, 0.1464], ["Si", 0.1667, 0.1667, 0.1464], ["Si", 0.3333, 0.5, 0.1464], ["Si", 0.5, 0.8333, 0.1464], ["Si", 0.5, 0.3333, 0.1464], ["Si", 0.6667, 0.6667, 0.1464], ["Si", 0.8333, 0.0, 0.1464], ["Si", 0.6667, 0.1667, 0.1464], ["Si", 0.8333, 0.5, 0.1464], ["Si", 0.0, 0.8333, 0.1464], ["Si", 0.0, 0.3333, 0.1464], ["C", 1.0, 0.5, 0.1585], ["C", 0.1667, 0.8333, 0.1585], ["C", 0.0, 0.0, 0.1585], ["C", 0.1667, 0.3333, 0.1585], ["C", 0.3333, 0.6667, 0.1585], ["C", 0.3333, 0.1667, 0.1585], ["C", 0.5, 0.5, 0.1585], ["C", 0.6667, 0.8333, 0.1585], ["C", 0.5, 1.0, 0.1585], ["C", 0.6667, 0.3333, 0.1585], ["C", 0.8333, 0.6667, 0.1585], ["C", 0.8333, 0.1667, 0.1585], ["Si", 1.0, 0.5, 0.1952], ["Si", 0.1667, 0.8333, 0.1952], ["Si", 0.0, 0.0, 0.1952], ["Si", 0.1667, 0.3333, 0.1952], ["Si", 0.3333, 0.6667, 0.1952], ["Si", 0.3333, 0.1667, 0.1952], ["Si", 0.5, 0.5, 0.1952], ["Si", 0.6667, 0.8333, 0.1952], ["Si", 0.5, 1.0, 0.1952], ["Si", 0.6667, 0.3333, 0.1952], ["Si", 0.8333, 0.6667, 0.1952], ["Si", 0.8333, 0.1667, 0.1952], ["C", 0.1667, 0.6667, 0.2075], ["C", 0.3333, 0.0, 0.2075], ["C", 0.1667, 0.1667, 0.2075], ["C", 0.3333, 0.5, 0.2075], ["C", 0.5, 0.8333, 0.2075], ["C", 0.5, 0.3333, 0.2075], ["C", 0.6667, 0.6667, 0.2075], ["C", 0.8333, 0.0, 0.2075], ["C", 0.6667, 0.1667, 0.2075], ["C", 0.8333, 0.5, 0.2075], ["C", 0.0, 0.8333, 0.2075], ["C", 0.0, 0.3333, 0.2075], ["H", 0.1667, 0.6667, 0.2282], ["H", 0.3333, 0.0, 0.2282], ["H", 0.1667, 0.1667, 0.2282], ["H", 0.3333, 0.5, 0.2282], ["H", 0.5, 0.8333, 0.2282], ["H", 0.5, 0.3333, 0.2282], ["H", 0.6667, 0.6667, 0.2282], ["H", 0.8333, 0.0, 0.2282], ["H", 0.6667, 0.1667, 0.2282], ["H", 0.8333, 0.5, 0.2282], ["H", 0.0, 0.8333, 0.2282], ["H", 0.0, 0.3333, 0.2282], ["Ca", 0.7748, 0.2722, 0.7634], ["O", 0.8384, 0.6607, 0.5644], ["O", 0.8378, 0.9339, 0.8064], ["O", 0.997, 0.9989, 0.5631], ["O", 0.7799, 0.346, 0.8741], ["Ca", 0.6327, 0.804, 0.6941], ["Sc", 0.701, 0.1377, 0.8839], ["O", 0.8341, 0.6615, 0.9686], ["O", 0.5568, 0.3745, 0.8569], ["O", 0.8466, 0.9178, 0.7189], ["O", 0.6735, 0.3319, 0.9665], ["O", 0.7488, 0.2725, 0.8065], ["Sc", 0.982, 0.1034, 0.8922], ["O", 0.525, 0.3038, 0.708], ["O", 0.1838, 0.7262, 0.6129], ["Sc", 0.8342, 0.9802, 0.9467], ["Sc", 0.5459, 0.9572, 0.6417], ["O", 0.725, 0.3321, 0.6696], ["O", 0.1277, 0.99, 0.6673], ["O", 0.522, 0.8806, 0.6044], ["O", 0.53, 0.1112, 0.9142], ["O", 0.6502, 0.6747, 0.6119], ["Sc", 0.6597, 0.2857, 0.8397], ["Sc", 0.2228, 0.5898, 0.637], ["O", 0.4176, 0.7551, 0.6532], ["Ca", 0.8276, 0.922, 0.5947], ["O", 0.6316, 0.1721, 0.6264], ["Sc", 0.1838, 0.8795, 0.6409], ["O", 0.5038, 0.004, 0.9678], ["O", 0.3151, 0.0211, 0.6091], ["O", 0.1518, 0.1994, 0.6065], ["Ca", 0.0139, 0.336, 0.9395], ["Sc", 0.6178, 0.1684, 0.698], ["Sc", 0.9996, 0.6453, 0.5898], ["O", 0.8278, 0.5393, 0.6128], ["Ca", 0.9463, 0.479, 0.6884], ["O", 0.4243, 0.3035, 0.6606], ["Sc", 0.5044, 0.6969, 0.5877], ["O", 0.1307, 0.2646, 0.9126], ["O", 0.3426, 0.5293, 0.6083], ["Ca", 0.3213, 0.3288, 0.9395], ["O", 0.4815, 0.0061, 0.5611], ["Ca", 0.8694, 0.1506, 0.8129], ["O", 0.8846, 0.9176, 0.9145], ["O", 0.3921, 0.0045, 0.6557], ["Ca", 0.994, 0.8506, 0.7001], ["O", 0.6713, 0.8387, 0.9679], ["O", 0.6286, 0.002, 0.6794], ["Ca", 0.8228, 0.692, 0.6408], ["Ca", 0.8489, 0.8772, 0.846], ["Ca", 0.3395, 0.471, 0.6968], ["O", 0.6627, 0.3422, 0.5646], ["Ca", 0.9439, 0.1672, 0.7137], ["O", 0.5862, 0.6002, 0.6697], ["Sc", 0.6374, 0.4492, 0.6821], ["O", 0.0608, 0.9927, 0.8735], ["O", 0.5081, 0.4981, 0.9674], ["O", 0.8322, 0.1627, 0.9685], ["O", 0.2687, 0.4519, 0.6568], ["Ca", 0.112, 0.2088, 0.6533], ["O", 0.545, 0.1022, 0.8581], ["Sc", 0.3413, 0.8623, 0.5866], ["Sc", 0.3219, 0.1493, 0.691], ["Sc", 0.6654, 0.495, 0.9444], ["O", 0.1649, 0.8224, 0.97], ["Sc", 0.6711, 0.5059, 0.5882], ["O", 0.8941, 0.1617, 0.766], ["Sc", 0.7078, 0.4883, 0.8846], ["O", 0.8044, 0.1348, 0.92], ["O", 0.1601, 0.84, 0.5645], ["O", 0.1699, 0.3485, 0.5625], ["Sc", 0.4571, 0.5017, 0.6385], ["O", 0.3819, 0.0078, 0.7069], ["O", 0.0098, 0.8609, 0.6147], ["O", 0.0081, 0.5113, 0.9667], ["O", 0.8577, 0.1778, 0.5633], ["O", 0.8449, 0.6253, 0.6867], ["Sc", 0.4607, 0.1915, 0.6319], ["O", 0.1753, 0.3515, 0.9683], ["Sc", 0.3262, 0.3498, 0.5858], ["O", 0.8582, 0.129, 0.6164], ["Sc", 0.8447, 0.2723, 0.6416], ["O", 0.3321, 0.1628, 0.9666], ["Ca", 0.8362, 0.9407, 0.7645], ["O", 0.8378, 0.0859, 0.8636], ["O", 0.7937, 0.2724, 0.72], ["Sc", 0.6564, 0.1538, 0.9444], ["O", 0.1904, 0.2236, 0.7027], ["O", 0.3454, 0.6966, 0.5635], ["O", 0.5393, 0.3991, 0.914], ["O", 0.1251, 0.8117, 0.918], ["O", 0.9956, 0.0037, 0.9685], ["Ca", 0.316, 0.9787, 0.941], ["Sc", 0.9701, 0.8119, 0.8959], ["O", 0.8374, 0.5849, 0.9195], ["Sc", 0.0037, 0.6784, 0.9461], ["O", 0.024, 0.418, 0.6216], ["Ca", 0.6665, 0.1456, 0.5851], ["O", 0.8233, 0.6849, 0.8696], ["O", 0.0028, 0.5011, 0.5648], ["O", 0.6657, 0.8342, 0.5626], ["O", 0.5026, 0.5146, 0.5637], ["O", 0.15, 0.703, 0.6684], ["O", 0.4888, 0.3695, 0.6106], ["Ca", 0.4173, 0.1824, 0.8815], ["O", 0.9584, 0.2755, 0.6726], ["Sc", 0.1511, 0.0195, 0.5885], ["Sc", 0.0164, 0.2879, 0.5922], ["Sc", 0.353, 0.825, 0.6867], ["O", 0.3158, 0.1786, 0.5635], ["O", 0.4026, 0.7003, 0.7081]]}, "structure_after_r2scan": {"lattice_angstrom": [[9.228, 5.328, 0.0], [-9.228, 5.328, 0.0], [0.0, 0.0, 51.589]], "sites_fractional": [["Si", 0.0, 0.5009, 0.5323], ["Si", 0.1647, 0.834, 0.531], ["Si", 0.9984, 0.0007, 0.5312], ["Si", 0.166, 0.3354, 0.5308], ["Si", 0.3345, 0.6703, 0.5314], ["Si", 0.3306, 0.168, 0.5313], ["Si", 0.5008, 0.5022, 0.5312], ["Si", 0.6661, 0.8346, 0.5313], ["Si", 0.4966, 0.0002, 0.5301], ["Si", 0.6663, 0.333, 0.5327], ["Si", 0.8324, 0.6651, 0.5322], ["Si", 0.8382, 0.1697, 0.5312], ["C", 0.1668, 0.6682, 0.5195], ["C", 0.3302, 0.0014, 0.5188], ["C", 0.1649, 0.1677, 0.5189], ["C", 0.3342, 0.5024, 0.5195], ["C", 0.5003, 0.8348, 0.5186], ["C", 0.4997, 0.3342, 0.5199], ["C", 0.6673, 0.6675, 0.5195], ["C", 0.8329, 0.0006, 0.5192], ["C", 0.6677, 0.1676, 0.5199], ["C", 0.8324, 0.4994, 0.5197], ["C", 0.9979, 0.8328, 0.5196], ["C", 0.0013, 0.3365, 0.5189], ["Si", 0.1666, 0.6668, 0.4827], ["Si", 0.3322, 0.0001, 0.4824], ["Si", 0.1661, 0.1666, 0.4825], ["Si", 0.3335, 0.5005, 0.4826], ["Si", 0.5001, 0.8334, 0.4824], ["Si", 0.5001, 0.3335, 0.4828], ["Si", 0.6669, 0.6665, 0.4827], ["Si", 0.8331, 0.0, 0.4826], ["Si", 0.6673, 0.1672, 0.4828], ["Si", 0.833, 0.4997, 0.483], ["Si", 0.9993, 0.8328, 0.4827], ["Si", 0.0001, 0.334, 0.4825], ["C", 0.1667, 0.5, 0.4703], ["C", 0.3333, 0.8333, 0.4703], ["C", 0.1667, 1.0, 0.4703], ["C", 0.3333, 0.3333, 0.4703], ["C", 0.5, 0.6667, 0.4703], ["C", 0.5, 0.1667, 0.4703], ["C", 0.6667, 0.5, 0.4703], ["C", 0.8333, 0.8333, 0.4703], ["C", 0.6667, 1.0, 0.4703], ["C", 0.8333, 0.3333, 0.4703], ["C", 0.0, 0.6667, 0.4703], ["C", 0.0, 0.1667, 0.4703], ["Si", 0.1667, 0.5, 0.4336], ["Si", 0.3333, 0.8333, 0.4336], ["Si", 0.1667, 1.0, 0.4336], ["Si", 0.3333, 0.3333, 0.4336], ["Si", 0.5, 0.6667, 0.4336], ["Si", 0.5, 0.1667, 0.4336], ["Si", 0.6667, 0.5, 0.4336], ["Si", 0.8333, 0.8333, 0.4336], ["Si", 0.6667, 1.0, 0.4336], ["Si", 0.8333, 0.3333, 0.4336], ["Si", 0.0, 0.6667, 0.4336], ["Si", 0.0, 0.1667, 0.4336], ["C", 0.1667, 0.6667, 0.4214], ["C", 0.3333, 0.0, 0.4214], ["C", 0.1667, 0.1667, 0.4214], ["C", 0.3333, 0.5, 0.4214], ["C", 0.5, 0.8333, 0.4214], ["C", 0.5, 0.3333, 0.4214], ["C", 0.6667, 0.6667, 0.4214], ["C", 0.8333, 0.0, 0.4214], ["C", 0.6667, 0.1667, 0.4214], ["C", 0.8333, 0.5, 0.4214], ["C", 0.0, 0.8333, 0.4214], ["C", 0.0, 0.3333, 0.4214], ["Si", 0.1667, 0.6667, 0.3848], ["Si", 0.3333, 0.0, 0.3848], ["Si", 0.1667, 0.1667, 0.3848], ["Si", 0.3333, 0.5, 0.3848], ["Si", 0.5, 0.8333, 0.3848], ["Si", 0.5, 0.3333, 0.3848], ["Si", 0.6667, 0.6667, 0.3848], ["Si", 0.8333, 0.0, 0.3848], ["Si", 0.6667, 0.1667, 0.3848], ["Si", 0.8333, 0.5, 0.3848], ["Si", 0.0, 0.8333, 0.3848], ["Si", 0.0, 0.3333, 0.3848], ["C", 1.0, 0.5, 0.3727], ["C", 0.1667, 0.8333, 0.3727], ["C", 0.0, 0.0, 0.3727], ["C", 0.1667, 0.3333, 0.3727], ["C", 0.3333, 0.6667, 0.3727], ["C", 0.3333, 0.1667, 0.3727], ["C", 0.5, 0.5, 0.3727], ["C", 0.6667, 0.8333, 0.3727], ["C", 0.5, 1.0, 0.3727], ["C", 0.6667, 0.3333, 0.3727], ["C", 0.8333, 0.6667, 0.3727], ["C", 0.8333, 0.1667, 0.3727], ["Si", 1.0, 0.5, 0.336], ["Si", 0.1667, 0.8333, 0.336], ["Si", 0.0, 0.0, 0.336], ["Si", 0.1667, 0.3333, 0.336], ["Si", 0.3333, 0.6667, 0.336], ["Si", 0.3333, 0.1667, 0.336], ["Si", 0.5, 0.5, 0.336], ["Si", 0.6667, 0.8333, 0.336], ["Si", 0.5, 1.0, 0.336], ["Si", 0.6667, 0.3333, 0.336], ["Si", 0.8333, 0.6667, 0.336], ["Si", 0.8333, 0.1667, 0.336], ["C", 0.1667, 0.6667, 0.3238], ["C", 0.3333, 0.0, 0.3238], ["C", 0.1667, 0.1667, 0.3238], ["C", 0.3333, 0.5, 0.3238], ["C", 0.5, 0.8333, 0.3238], ["C", 0.5, 0.3333, 0.3238], ["C", 0.6667, 0.6667, 0.3238], ["C", 0.8333, 0.0, 0.3238], ["C", 0.6667, 0.1667, 0.3238], ["C", 0.8333, 0.5, 0.3238], ["C", 0.0, 0.8333, 0.3238], ["C", 0.0, 0.3333, 0.3238], ["H", 0.1667, 0.6667, 0.303], ["H", 0.3333, 0.0, 0.303], ["H", 0.1667, 0.1667, 0.303], ["H", 0.3333, 0.5, 0.303], ["H", 0.5, 0.8333, 0.303], ["H", 0.5, 0.3333, 0.303], ["H", 0.6667, 0.6667, 0.303], ["H", 0.8333, 0.0, 0.303], ["H", 0.6667, 0.1667, 0.303], ["H", 0.8333, 0.5, 0.303], ["H", 0.0, 0.8333, 0.303], ["H", 0.0, 0.3333, 0.303], ["Si", 0.9999, 0.4971, 0.9986], ["Si", 0.167, 0.8332, 0.001], ["Si", 0.0009, 0.0003, 0.9995], ["Si", 0.1665, 0.3324, 0.9991], ["Si", 0.3337, 0.6653, 0.0067], ["Si", 0.3325, 0.1649, 0.998], ["Si", 0.5037, 0.4993, 0.9987], ["Si", 0.6684, 0.8315, 0.9991], ["Si", 0.4991, 0.9998, 0.9995], ["Si", 0.6676, 0.3316, 0.999], ["Si", 0.8342, 0.6664, 0.0001], ["Si", 0.8335, 0.1636, 0.0002], ["C", 0.1655, 0.6637, 0.0124], ["C", 0.334, 0.9998, 0.0119], ["C", 0.1682, 0.1672, 0.0116], ["C", 0.3358, 0.4988, 0.0117], ["C", 0.5012, 0.8335, 0.0117], ["C", 0.5007, 0.3318, 0.0112], ["C", 0.667, 0.6656, 0.0118], ["C", 0.8329, 0.9981, 0.0124], ["C", 0.6667, 0.1654, 0.0117], ["C", 0.8344, 0.4984, 0.0115], ["C", 0.0003, 0.8329, 0.0123], ["C", 0.0001, 0.3325, 0.0116], ["Si", 0.1656, 0.6657, 0.0495], ["Si", 0.3335, 0.001, 0.0485], ["Si", 0.1667, 0.1664, 0.0482], ["Si", 0.3339, 0.499, 0.0492], ["Si", 0.5008, 0.8341, 0.0493], ["Si", 0.5004, 0.3329, 0.0481], ["Si", 0.6671, 0.6664, 0.0484], ["Si", 0.8336, 0.9995, 0.0486], ["Si", 0.6664, 0.1669, 0.0485], ["Si", 0.8331, 0.499, 0.0483], ["Si", 0.9998, 0.8338, 0.0487], ["Si", 0.9994, 0.3327, 0.0484], ["C", 0.1667, 0.5, 0.0609], ["C", 0.3333, 0.8333, 0.0609], ["C", 0.1667, 1.0, 0.0609], ["C", 0.3333, 0.3333, 0.0609], ["C", 0.5, 0.6667, 0.0609], ["C", 0.5, 0.1667, 0.0609], ["C", 0.6667, 0.5, 0.0609], ["C", 0.8333, 0.8333, 0.0609], ["C", 0.6667, 1.0, 0.0609], ["C", 0.8333, 0.3333, 0.0609], ["C", 0.0, 0.6667, 0.0609], ["C", 0.0, 0.1667, 0.0609], ["Si", 0.1667, 0.5, 0.0976], ["Si", 0.3333, 0.8333, 0.0976], ["Si", 0.1667, 1.0, 0.0976], ["Si", 0.3333, 0.3333, 0.0976], ["Si", 0.5, 0.6667, 0.0976], ["Si", 0.5, 0.1667, 0.0976], ["Si", 0.6667, 0.5, 0.0976], ["Si", 0.8333, 0.8333, 0.0976], ["Si", 0.6667, 1.0, 0.0976], ["Si", 0.8333, 0.3333, 0.0976], ["Si", 0.0, 0.6667, 0.0976], ["Si", 0.0, 0.1667, 0.0976], ["C", 0.1667, 0.6667, 0.1098], ["C", 0.3333, 0.0, 0.1098], ["C", 0.1667, 0.1667, 0.1098], ["C", 0.3333, 0.5, 0.1098], ["C", 0.5, 0.8333, 0.1098], ["C", 0.5, 0.3333, 0.1098], ["C", 0.6667, 0.6667, 0.1098], ["C", 0.8333, 0.0, 0.1098], ["C", 0.6667, 0.1667, 0.1098], ["C", 0.8333, 0.5, 0.1098], ["C", 0.0, 0.8333, 0.1098], ["C", 0.0, 0.3333, 0.1098], ["Si", 0.1667, 0.6667, 0.1464], ["Si", 0.3333, 0.0, 0.1464], ["Si", 0.1667, 0.1667, 0.1464], ["Si", 0.3333, 0.5, 0.1464], ["Si", 0.5, 0.8333, 0.1464], ["Si", 0.5, 0.3333, 0.1464], ["Si", 0.6667, 0.6667, 0.1464], ["Si", 0.8333, 0.0, 0.1464], ["Si", 0.6667, 0.1667, 0.1464], ["Si", 0.8333, 0.5, 0.1464], ["Si", 0.0, 0.8333, 0.1464], ["Si", 0.0, 0.3333, 0.1464], ["C", 1.0, 0.5, 0.1585], ["C", 0.1667, 0.8333, 0.1585], ["C", 0.0, 0.0, 0.1585], ["C", 0.1667, 0.3333, 0.1585], ["C", 0.3333, 0.6667, 0.1585], ["C", 0.3333, 0.1667, 0.1585], ["C", 0.5, 0.5, 0.1585], ["C", 0.6667, 0.8333, 0.1585], ["C", 0.5, 1.0, 0.1585], ["C", 0.6667, 0.3333, 0.1585], ["C", 0.8333, 0.6667, 0.1585], ["C", 0.8333, 0.1667, 0.1585], ["Si", 1.0, 0.5, 0.1952], ["Si", 0.1667, 0.8333, 0.1952], ["Si", 0.0, 0.0, 0.1952], ["Si", 0.1667, 0.3333, 0.1952], ["Si", 0.3333, 0.6667, 0.1952], ["Si", 0.3333, 0.1667, 0.1952], ["Si", 0.5, 0.5, 0.1952], ["Si", 0.6667, 0.8333, 0.1952], ["Si", 0.5, 1.0, 0.1952], ["Si", 0.6667, 0.3333, 0.1952], ["Si", 0.8333, 0.6667, 0.1952], ["Si", 0.8333, 0.1667, 0.1952], ["C", 0.1667, 0.6667, 0.2075], ["C", 0.3333, 0.0, 0.2075], ["C", 0.1667, 0.1667, 0.2075], ["C", 0.3333, 0.5, 0.2075], ["C", 0.5, 0.8333, 0.2075], ["C", 0.5, 0.3333, 0.2075], ["C", 0.6667, 0.6667, 0.2075], ["C", 0.8333, 0.0, 0.2075], ["C", 0.6667, 0.1667, 0.2075], ["C", 0.8333, 0.5, 0.2075], ["C", 0.0, 0.8333, 0.2075], ["C", 0.0, 0.3333, 0.2075], ["H", 0.1667, 0.6667, 0.2282], ["H", 0.3333, 0.0, 0.2282], ["H", 0.1667, 0.1667, 0.2282], ["H", 0.3333, 0.5, 0.2282], ["H", 0.5, 0.8333, 0.2282], ["H", 0.5, 0.3333, 0.2282], ["H", 0.6667, 0.6667, 0.2282], ["H", 0.8333, 0.0, 0.2282], ["H", 0.6667, 0.1667, 0.2282], ["H", 0.8333, 0.5, 0.2282], ["H", 0.0, 0.8333, 0.2282], ["H", 0.0, 0.3333, 0.2282], ["Ca", 0.8007, 0.266, 0.7636], ["O", 0.8306, 0.6572, 0.5645], ["O", 0.82, 0.9085, 0.8079], ["O", 0.9992, 0.9997, 0.5631], ["O", 0.7779, 0.3328, 0.8739], ["Ca", 0.6215, 0.7747, 0.6967], ["Sc", 0.6958, 0.1246, 0.8843], ["O", 0.8331, 0.6585, 0.9683], ["O", 0.5561, 0.3621, 0.8566], ["O", 0.8415, 0.8977, 0.721], ["O", 0.6721, 0.3287, 0.9663], ["O", 0.7523, 0.2587, 0.8064], ["Sc", 0.9755, 0.0905, 0.8924], ["O", 0.5468, 0.2319, 0.7052], ["O", 0.1799, 0.703, 0.6116], ["Sc", 0.8309, 0.974, 0.9469], ["Sc", 0.5283, 0.9286, 0.6434], ["O", 0.7618, 0.3371, 0.6683], ["O", 0.0707, 0.9289, 0.6611], ["O", 0.5115, 0.8635, 0.6055], ["O", 0.5293, 0.1017, 0.914], ["O", 0.6478, 0.6596, 0.6134], ["Sc", 0.6603, 0.2745, 0.8397], ["Sc", 0.2156, 0.5628, 0.6356], ["O", 0.4091, 0.7257, 0.653], ["Ca", 0.8284, 0.8867, 0.5937], ["O", 0.6257, 0.1464, 0.6289], ["Sc", 0.1732, 0.8513, 0.6392], ["O", 0.5018, 0.0003, 0.9677], ["O", 0.3127, 0.0009, 0.6094], ["O", 0.1552, 0.1806, 0.6067], ["Ca", 0.0125, 0.3279, 0.9399], ["Sc", 0.6994, 0.1727, 0.6943], ["Sc", 0.9957, 0.6438, 0.5889], ["O", 0.827, 0.5271, 0.6128], ["Ca", 0.9668, 0.4881, 0.6898], ["O", 0.4359, 0.2828, 0.6619], ["Sc", 0.5027, 0.6842, 0.588], ["O", 0.1252, 0.25, 0.9131], ["O", 0.3449, 0.5146, 0.6087], ["Ca", 0.3196, 0.3226, 0.9398], ["O", 0.4801, 0.9958, 0.5613], ["Ca", 0.8565, 0.125, 0.8151], ["O", 0.8751, 0.9048, 0.9144], ["O", 0.3728, 0.9825, 0.6579], ["Ca", 0.0045, 0.839, 0.7009], ["O", 0.6667, 0.8351, 0.9678], ["O", 0.5858, 0.9584, 0.6837], ["Ca", 0.8322, 0.6835, 0.642], ["Ca", 0.8364, 0.8573, 0.8475], ["Ca", 0.3361, 0.437, 0.695], ["O", 0.6623, 0.3313, 0.5647], ["Ca", 0.9667, 0.1433, 0.7168], ["O", 0.5744, 0.5655, 0.6731], ["Sc", 0.6406, 0.4172, 0.6831], ["O", 0.0499, 0.9775, 0.8734], ["O", 0.5068, 0.4951, 0.9671], ["O", 0.83, 0.1588, 0.9682], ["O", 0.2572, 0.4163, 0.6562], ["Ca", 0.0968, 0.1641, 0.6533], ["O", 0.5436, 0.0909, 0.8577], ["Sc", 0.3369, 0.8439, 0.5856], ["Sc", 0.3338, 0.1035, 0.6914], ["Sc", 0.6641, 0.4914, 0.9447], ["O", 0.1635, 0.818, 0.9699], ["Sc", 0.6696, 0.4897, 0.5884], ["O", 0.8989, 0.1375, 0.7671], ["Sc", 0.7057, 0.475, 0.885], ["O", 0.8024, 0.1266, 0.9198], ["O", 0.1619, 0.8356, 0.5637], ["O", 0.17, 0.3382, 0.5627], ["Sc", 0.4563, 0.4834, 0.6391], ["O", 0.2484, 0.904, 0.7064], ["O", 0.0086, 0.8334, 0.6103], ["O", 0.0074, 0.5062, 0.9667], ["O", 0.8553, 0.1765, 0.5628], ["O", 0.8392, 0.6013, 0.6897], ["Sc", 0.4555, 0.172, 0.6317], ["O", 0.1757, 0.3486, 0.9681], ["Sc", 0.3266, 0.3387, 0.5858], ["O", 0.8485, 0.0963, 0.6145], ["Sc", 0.8443, 0.2446, 0.6404], ["O", 0.3318, 0.1594, 0.9666], ["Ca", 0.8339, 0.914, 0.7663], ["O", 0.8302, 0.0708, 0.8634], ["O", 0.8516, 0.2867, 0.7205], ["Sc", 0.6552, 0.1498, 0.9448], ["O", 0.195, 0.1811, 0.7002], ["O", 0.3457, 0.6845, 0.5633], ["O", 0.5384, 0.391, 0.9141], ["O", 0.1229, 0.8076, 0.9184], ["O", 0.9937, 0.0003, 0.9682], ["Ca", 0.3138, 0.9744, 0.9413], ["Sc", 0.964, 0.7998, 0.8965], ["O", 0.8368, 0.576, 0.9196], ["Sc", 0.0027, 0.6728, 0.9466], ["O", 0.0242, 0.3824, 0.6217], ["Ca", 0.6635, 0.1173, 0.5865], ["O", 0.8185, 0.6701, 0.87], ["O", 0.0031, 0.5064, 0.5637], ["O", 0.6621, 0.8283, 0.563], ["O", 0.5016, 0.5056, 0.564], ["O", 0.1416, 0.6663, 0.6649], ["O", 0.4866, 0.352, 0.6111], ["Ca", 0.4183, 0.1724, 0.8817], ["O", 0.9034, 0.1858, 0.6732], ["Sc", 0.1563, 0.0079, 0.5869], ["Sc", 0.0118, 0.2515, 0.5916], ["Sc", 0.3323, 0.7893, 0.6874], ["O", 0.3176, 0.1703, 0.5632], ["O", 0.379, 0.6589, 0.7077]]}, "definitions": "The barrier for holes is the channel's valence edge less the insulator's, and that for electrons is the insulator's conduction edge less the channel's. By our own rule, the glass's valence edge passes over one filled level for every 20 anions, which in oxides usually puts it 0.2 to 0.7 eV under the highest, and with nitrogen can put it further. Its conduction edge passes over up to as many empty levels that are spread over fewer than ten atoms.", "notes_on_the_results": {"known_limit": "Against 12 measured cases on GaN and SiC, ten of this method's conduction edges were within about 0.8 eV, as often high as low. MgO's was about 3 eV too low, and that of an oxide of Al and Ti 1.5 eV too high. So a change in the barrier for electrons between insulators was no better than predicting none. "}, "run_times": ["r²SCAN and HSE06 on the channel's crystal (8 atoms): 8 s on 16 vCPUs (Intel Xeon).", "melt, quench and vibrations of the glass with PET-MAD, 6 runs (108 atoms): 1,747 to 2,456 s each on 4 vCPUs (AMD EPYC).", "r²SCAN relaxation of the glass in the DFT code, 6 runs (108 atoms): 150 to 743 s each on 16 vCPUs (AMD EPYC, Intel Xeon).", "levels of the glass in the DFT code, once with HSE06 and twice with dielectric-dependent PBE0, 6 runs (108 atoms): 341 to 473 s each on 16 vCPUs (AMD EPYC, Intel Xeon).", "melt and quench of the insulator on the channel with PET-MAD, 10 runs (279 atoms): 805 to 2,289 s each on 16 vCPUs (AMD EPYC, Intel Xeon).", "r²SCAN relaxation of the stack in the DFT code, 10 runs (375 atoms): 198 to 532 s each on 16 vCPUs (AMD EPYC, Intel Xeon)."]}